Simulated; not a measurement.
{"material": "amorphous SiO₂/largely crystalline HfO₂ with an oxide layer of 75% Lu and 25% Gd", "family": "dipole layers between amorphous silica and largely crystalline hafnia", "design": {"dopant": "Lu", "codopant": "Gd", "share": 25}, "added_cations_1e14_per_cm2": {"Gd": 1.81, "Lu": 5.44}, "method": "Learned potentials made this structure. NEP89 quenched the two films, and PET-MAD relaxed them, and then, with every mass set to 25 u, melted the middle of the stack at 5000 K, held it at 3200 K for 4.5 ps, cooled it to 1400 K in 9 ps and then to 100 K, and relaxed it. r²SCAN in VASP at 420 eV (PAW, Γ point, dipole correction) then relaxed it for up to 12 steps, towards 0.12 eV/Å. Atoms tagged 0 stayed where the potentials put them, and those tagged 2 moved as one body. A threshold shift is the vacuum step of a blank, which is the same stack with a layer of HfO₂, less this stack's. The learned potential is poor for open 4f shells, so it melted Y in place of Gd, and only the DFT relaxation tells the two apart. There Gd is trivalent, with its 4f electrons held in the core, so their levels are left out of the gap. Our DFT code has no PAW file of Eu, Gd or Yb with 4f in the core, so VASP calculated these cells. The undoped ones are our DFT code's.", "check_against_measurements": "This method missed its check: for six elements, differences between mean shifts were 0.32 V off, where 0.25 was allowed and predicting no change gives 0.44. That supports a large change's direction, and not its size. The other quantities are unchecked. Measured with Gd alone, in other stacks: about −0.35 V from a cap of unknown dose, though +0.11 V without the gate's silicon overlayer (Caraveo-Frescas et al., Applied Physics Letters, 2012). No measured shift was compared for Lu.", "limits": "There is no silicon channel, gate metal or fixed charge, and the layer was put at the interface by hand. The potentials have no explicit long-range electrostatics. PET-MAD's energies favour large dipoles more than r²SCAN's do, so it probably exaggerates differences between layers. The slab's free faces can set its gap. The melt's height is fixed by an assumed volume for each oxide, which the added thickness mostly repeats.", "note": "This is one small glass. Its step scatters from glass to glass by 0.6 to 1.2 V, depending on the layer, so only the mean of many is a prediction. A state's shares are of its weight inside VASP's PAW spheres, and another division would give other shares.", "zero_of_the_shifts": "The blank only adds HfO₂ to HfO₂, which should shift nothing, yet its vacuum step lies 0.26 ± 0.05 V from that of the stack with no layer, for an unknown cause. So the zero of these shifts is unsure by about that much, and those from the blank were mostly more negative than the measured ones.", "threshold_shift_of_all_cells_V": {"mean": -0.373, "standard_error": 0.072, "cells": 128, "mean_from_the_stack_with_no_layer": -0.108}, "r2SCAN": {"vacuum_step_hafnia_less_silica_eV": -2.59, "slab_gap_eV": 2.665, "highest_filled_state_shares": {"O": 0.93, "Si": 0.01, "Hf": 0.0, "Lu": 0.01, "Gd": 0.06}, "lowest_empty_state_shares": {"O": 0.14, "Si": 0.0, "Hf": 0.86, "Lu": 0.0, "Gd": 0.0}, "threshold_shift_V": 1.041, "largest_force_left_eV_per_angstrom": 0.499, "dopants": {"Gd": {"effective_coordination_number": 5.01, "oxygen_bond_angstrom": 2.241, "share_of_its_oxygens_on_Si": 0.89, "share_of_its_oxygens_on_Hf": 0.11}, "Lu": {"effective_coordination_number": 4.87, "oxygen_bond_angstrom": 2.154, "share_of_its_oxygens_on_Si": 0.5, "share_of_its_oxygens_on_Hf": 0.5}}, "Si_O_Si_bridges": 38, "oxygens_on_one_Si": 20, "O_O_bonds": 0}, "structure_from_the_learned_potentials": {"cell_angstrom": [10.5, 10.5, 29.0], "elements": "O O Si O O O O O O O Si O O O Si Si O O Si Si O O Si Si O O Si O Si Si O Si Si Si Si Si O Si Si O Si O Si O O O O O Si O O O O O O Si O O O O O O O Si O O Si O O O O O Hf O O Hf O O O O O Hf Hf Hf O Hf O O O O Hf O O O Hf O O Hf Hf O O O O O O O Hf O O O Hf Hf Hf O O O O O O O O Hf O O O Hf Hf Hf O Hf O Hf O O Hf O O O O Hf Hf Hf O O O Lu O O O Gd Lu Gd O Lu Lu O O O O O Lu O O Lu", "tags": "01011101001011010000100101111100011100000000010100001111011111011111100021121221221111222221221111221121121221112112212122112112122221121122122111111111111111111111", "positions_angstrom": [[8.918, 8.432, 8.364], [3.321, 1.186, 11.889], [9.775, 1.052, 7.13], [7.83, 10.061, 10.085], [9.744, 8.565, 11.135], [5.662, 0.775, 11.025], [4.837, 8.443, 7.962], [0.075, 0.386, 14.332], [6.283, 1.078, 8.578], [0.777, 1.049, 6.543], [4.003, 8.34, 13.334], [5.702, 6.305, 5.533], [0.657, 0.357, 11.169], [4.804, 6.591, 9.961], [7.134, 6.383, 6.406], [5.451, 3.748, 15.711], [3.78, 4.45, 5.278], [2.109, 9.531, 5.418], [1.842, 8.138, 6.259], [5.511, 2.351, 7.932], [7.202, 6.078, 13.429], [2.535, 3.349, 7.232], [4.111, 5.93, 5.929], [8.776, 3.4, 10.389], [6.579, 3.515, 7.709], [3.563, 2.093, 18.955], [0.453, 1.397, 9.993], [2.496, 6.239, 11.247], [0.788, 1.457, 15.273], [8.565, 8.611, 9.966], [4.159, 5.885, 7.553], [8.142, 3.76, 7.431], [2.794, 3.078, 8.801], [0.091, 6.599, 15.044], [1.414, 5.083, 10.893], [0.618, 3.91, 13.774], [8.94, 2.442, 6.831], [2.239, 0.499, 6.116], [9.228, 8.556, 6.773], [8.087, 7.658, 6.004], [5.133, 6.892, 8.396], [8.111, 5.044, 6.406], [3.501, 2.99, 5.968], [4.367, 2.756, 9.001], [4.866, 2.257, 6.458], [8.244, 4.399, 11.531], [2.849, 6.98, 5.61], [4.572, 4.525, 11.732], [3.508, 9.333, 8.291], [3.264, 0.193, 7.397], [6.653, 6.576, 7.948], [2.259, 8.384, 7.828], [7.621, 7.422, 10.472], [10.473, 5.628, 10.718], [7.011, 3.674, 15.095], [4.228, 0.05, 11.213], [0.204, 7.961, 6.316], [2.259, 4.275, 9.754], [7.689, 2.182, 10.54], [4.415, 6.92, 12.659], [4.605, 9.42, 12.308], [1.226, 7.309, 16.009], [8.663, 4.085, 8.942], [6.928, 0.851, 10.045], [3.637, 9.827, 9.848], [10.247, 2.763, 10.598], [4.109, 6.054, 11.323], [1.871, 1.832, 9.295], [5.194, 2.72, 16.901], [9.102, 10.183, 6.521], [2.8, 1.732, 5.185], [9.939, 0.973, 8.75], [10.353, 8.006, 23.388], [5.232, 7.638, 19.607], [8.588, 5.273, 20.095], [6.853, 2.758, 23.391], [0.02, 2.494, 16.301], [1.606, 4.051, 23.762], [3.353, 1.283, 22.001], [5.19, 4.786, 19.645], [10.352, 9.258, 21.805], [3.353, 2.757, 23.388], [5.041, 1.019, 18.073], [10.28, 9.055, 19.607], [8.119, 1.723, 16.613], [8.692, 6.465, 18.094], [8.603, 1.612, 23.815], [3.353, 6.534, 22.003], [6.854, 6.533, 22.002], [8.602, 9.301, 23.763], [8.604, 5.421, 22.29], [0.014, 5.289, 18.121], [10.354, 6.535, 21.999], [1.602, 1.61, 23.813], [8.831, 3.622, 15.996], [2.501, 8.854, 13.731], [1.525, 7.869, 19.571], [10.386, 4.124, 19.733], [3.353, 8.007, 23.39], [5.103, 1.611, 23.814], [6.577, 2.024, 19.107], [1.556, 10.441, 20.118], [10.353, 1.284, 22.002], [4.985, 0.101, 16.222], [7.712, 8.796, 15.16], [5.104, 6.861, 23.815], [4.9, 6.294, 18.015], [6.852, 9.256, 21.806], [10.352, 4.008, 21.808], [8.526, 10.352, 20.177], [6.769, 8.966, 19.702], [8.44, 1.111, 18.527], [6.854, 8.006, 23.39], [10.165, 7.846, 17.94], [6.81, 7.035, 17.518], [5.099, 4.052, 23.763], [8.6, 4.053, 23.765], [9.246, 5.975, 15.905], [6.853, 1.284, 22.003], [10.284, 0.176, 18.275], [8.606, 6.86, 23.815], [5.103, 0.17, 22.29], [3.284, 10.248, 18.077], [7.876, 4.434, 17.752], [3.353, 4.007, 21.805], [1.506, 6.72, 17.911], [7.097, 3.854, 19.567], [1.602, 0.171, 22.287], [9.554, 3.625, 14.021], [5.103, 5.421, 22.29], [5.102, 9.301, 23.763], [8.602, 0.172, 22.29], [6.853, 4.006, 21.807], [1.29, 2.835, 19.175], [3.15, 3.917, 19.62], [1.601, 9.302, 23.761], [1.891, 0.725, 16.253], [8.465, 7.858, 19.679], [3.353, 9.256, 21.805], [10.353, 2.757, 23.391], [1.704, 1.022, 18.375], [1.602, 5.421, 22.29], [1.602, 6.861, 23.815], [5.174, 10.343, 20.056], [1.42, 4.092, 12.314], [7.024, 0.018, 15.772], [0.95, 5.246, 14.604], [10.199, 7.449, 13.735], [3.476, 7.67, 17.555], [6.583, 4.205, 12.866], [3.237, 9.329, 15.99], [8.9, 6.574, 11.939], [1.613, 5.146, 20.264], [0.493, 9.473, 12.739], [6.638, 7.095, 15.153], [1.556, 2.618, 14.26], [5.261, 5.31, 16.211], [4.76, 8.241, 14.791], [4.7, 3.425, 14.294], [6.961, 10.163, 17.994], [3.31, 2.995, 12.767], [3.064, 5.218, 18.116], [8.944, 2.7, 19.641], [3.412, 8.904, 19.695]]}, "structure_after_r2SCAN": {"cell_angstrom": [10.5, 10.5, 29.0], "elements": "O O Si O O O O O O O Si O O O Si Si O O Si Si O O Si Si O O Si O Si Si O Si Si Si Si Si O Si Si O Si O Si O O O O O Si O O O O O O Si O O O O O O O Si O O Si O O O O O Hf O O Hf O O O O O Hf Hf Hf O Hf O O O O Hf O O O Hf O O Hf Hf O O O O O O O Hf O O O Hf Hf Hf O O O O O O O O Hf O O O Hf Hf Hf O Hf O Hf O O Hf O O O O Hf Hf Hf O O O Lu O O O Gd Lu Gd O Lu Lu O O O O O Lu O O Lu", "tags": "01011101001011010000100101111100011100000000010100001111011111011111100021121221221111222221221111221121121221112112212122112112122221121122122111111111111111111111", "positions_angstrom": [[8.918, 8.432, 8.364], [3.331, 0.93, 12.04], [9.775, 1.052, 7.13], [7.912, 10.18, 10.096], [9.779, 8.58, 11.021], [5.653, 0.789, 11.041], [4.837, 8.443, 7.962], [0.038, 0.256, 14.104], [6.283, 1.078, 8.578], [0.777, 1.049, 6.543], [4.136, 8.184, 13.194], [5.702, 6.305, 5.533], [0.714, 0.311, 11.116], [4.82, 6.562, 9.949], [7.134, 6.383, 6.406], [5.428, 3.633, 15.417], [3.78, 4.45, 5.278], [2.109, 9.531, 5.418], [1.842, 8.138, 6.259], [5.511, 2.351, 7.932], [7.128, 5.907, 13.249], [2.535, 3.349, 7.232], [4.111, 5.93, 5.929], [8.797, 3.391, 10.371], [6.579, 3.515, 7.709], [3.629, 1.888, 18.624], [0.464, 1.366, 9.974], [2.454, 6.295, 11.137], [0.785, 1.34, 14.988], [8.551, 8.689, 9.931], [4.159, 5.885, 7.553], [8.142, 3.76, 7.431], [2.794, 3.078, 8.801], [0.086, 6.577, 14.801], [1.369, 5.144, 10.762], [0.554, 3.84, 13.548], [8.94, 2.442, 6.831], [2.239, 0.499, 6.116], [9.228, 8.556, 6.773], [8.087, 7.658, 6.004], [5.133, 6.892, 8.396], [8.111, 5.044, 6.406], [3.501, 2.99, 5.968], [4.367, 2.756, 9.001], [4.866, 2.257, 6.458], [8.335, 4.423, 11.492], [2.849, 6.98, 5.61], [4.415, 4.398, 11.528], [3.508, 9.333, 8.291], [3.264, 0.193, 7.397], [6.653, 6.576, 7.948], [2.259, 8.384, 7.828], [7.525, 7.58, 10.459], [10.432, 5.671, 10.55], [6.947, 3.431, 14.734], [4.281, -0.069, 11.218], [0.204, 7.961, 6.316], [2.227, 4.322, 9.655], [7.59, 2.273, 10.588], [4.402, 6.705, 12.622], [4.809, 9.204, 12.148], [1.296, 7.232, 15.702], [8.663, 4.085, 8.942], [6.916, 0.894, 10.052], [3.635, 9.804, 9.848], [10.225, 2.692, 10.617], [4.044, 5.971, 11.225], [1.901, 1.842, 9.35], [5.195, 2.673, 16.67], [9.102, 10.183, 6.521], [2.8, 1.732, 5.185], [9.939, 0.973, 8.75], [10.427, 7.797, 22.894], [5.248, 7.455, 19.264], [8.657, 5.067, 19.632], [6.926, 2.549, 22.896], [-0.026, 2.322, 16.04], [1.679, 3.842, 23.268], [3.426, 1.074, 21.506], [5.258, 4.626, 19.243], [10.425, 9.048, 21.31], [3.427, 2.548, 22.894], [5.107, 0.873, 17.69], [10.357, 8.89, 19.168], [8.076, 1.518, 16.152], [8.749, 6.329, 17.703], [8.677, 1.403, 23.32], [3.426, 6.325, 21.508], [6.928, 6.324, 21.508], [8.675, 9.092, 23.268], [8.677, 5.212, 21.795], [0.048, 5.123, 17.646], [10.428, 6.326, 21.504], [1.676, 1.401, 23.318], [8.747, 3.37, 15.655], [2.646, 8.771, 13.551], [1.597, 7.712, 19.182], [10.46, 3.958, 19.24], [3.427, 7.798, 22.895], [5.176, 1.402, 23.32], [6.689, 1.815, 18.682], [1.62, 10.266, 19.688], [10.426, 1.075, 21.508], [4.999, 0.069, 15.82], [7.754, 8.688, 14.646], [5.177, 6.652, 23.32], [4.937, 6.153, 17.674], [6.926, 9.047, 21.312], [10.426, 3.799, 21.314], [8.591, 10.177, 19.697], [6.834, 8.725, 19.18], [8.516, 0.883, 18.044], [6.928, 7.797, 22.895], [10.25, 7.672, 17.574], [6.85, 7.016, 17.287], [5.172, 3.843, 23.269], [8.673, 3.844, 23.27], [9.146, 6.123, 15.591], [6.927, 1.075, 21.508], [10.371, -0.01, 17.836], [8.679, 6.651, 23.32], [5.176, -0.038, 21.795], [3.341, 10.105, 17.673], [7.848, 4.335, 17.298], [3.426, 3.798, 21.31], [1.588, 6.534, 17.541], [7.154, 3.656, 19.09], [1.675, -0.038, 21.793], [9.503, 3.476, 13.768], [5.176, 5.212, 21.796], [5.176, 9.092, 23.268], [8.675, -0.037, 21.795], [6.926, 3.797, 21.312], [1.391, 2.703, 18.716], [3.22, 3.741, 19.154], [1.675, 9.092, 23.266], [1.957, 0.654, 15.909], [8.555, 7.691, 19.299], [3.427, 9.046, 21.311], [10.427, 2.548, 22.896], [1.778, 0.869, 17.989], [1.676, 5.212, 21.796], [1.675, 6.652, 23.32], [5.269, 10.142, 19.582], [1.392, 4.114, 12.148], [7.001, -0.13, 15.276], [0.813, 5.119, 14.479], [10.318, 7.412, 13.464], [3.517, 7.525, 17.228], [6.486, 4.057, 12.537], [3.288, 9.232, 15.674], [8.836, 6.6, 11.836], [1.681, 5.0, 19.767], [0.559, 9.359, 12.574], [6.782, 6.968, 14.944], [1.492, 2.532, 13.995], [5.378, 5.215, 15.899], [4.893, 8.138, 14.652], [4.558, 3.328, 14.082], [7.02, 9.969, 17.509], [3.217, 2.865, 12.583], [3.148, 5.048, 17.671], [9.041, 2.548, 19.01], [3.48, 8.727, 19.234]]}, "run_times": ["melt and quench of 2 cells with the learned potential PET-MAD, 64 runs (164 atoms): 4,223 to 5,994 s each on 4 vCPUs (AMD EPYC).", "r²SCAN relaxation in VASP, 128 runs (164 atoms): 2,207 to 19,687 s each on 16 vCPUs (AMD EPYC, Intel Xeon).", "HSE06 single point in VASP, 4 runs (164 atoms): 1,446 to 2,193 s each on 16 vCPUs (AMD EPYC)."]}